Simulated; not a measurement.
{"formula": "CsLiY2S4", "space_group": "Cmcm", "property": "Bader charges", "method": {"name": "r²SCAN+rVV10, with Bader's analysis of the density", "program": "our DFT code", "known_error": "In our tests on over 100 crystals, our DFT code's and VASP's mean charges of an element differed by 0.01 e in the median, and by about 0.3 e at most, in perchlorates, where our DFT code's match a calculation with all the electrons."}, "notes": ["Sites are numbered by element in the order of the structure's list, and are given only where an element's atoms differ by 0.05 e or more.", "A Bader charge is not an oxidation state: in a salt it's usually smaller, and in an alloy it also counts how the atoms share the space.", "Our own script averages the atoms' charges, and gives any maximum of the density on a bond between two like atoms of a non-metal or metalloid to those atoms.", "The remaining notes are on the crystal's structure and ground state.", "The gap in r²SCAN+rVV10 is typically 20 to 30% too narrow, by our tests."], "values": {"mean_charges_e": {"Cs": 0.78, "Li": 0.87, "Y": 2.04, "S": -1.43}, "charges_of_unlike_sites_e": {"S1": -1.44, "S2": -1.47, "S3": -1.41}, "mean_basin_volumes_Å3": {"Cs": 33.3, "Li": 3.2, "Y": 14.9, "S": 32.4}}, "structure": {"cell": {"a": 4.051, "b": 13.77, "c": 14.046}, "sites": [["Cs", "4c", 0, 0.1047, 0.25], ["Li", "4c", 0, 0.8243, 0.25], ["Y", "8f", 0, 0.3654, 0.0598], ["S", "4a", 0, 0, 0], ["S", "4c", 0, 0.4102, 0.25], ["S", "8f", 0, 0.2583, 0.6028]], "relaxed_in": "r²SCAN+rVV10", "starting_structure": "a calculated one from the Alexandria database"}, "ground_state": {"method": "r²SCAN+rVV10", "program": "our DFT code", "energy_above_hull_meV_per_atom": 14, "magnetic_order": "none"}, "run_times": {"this_property": ["Our DFT code, r²SCAN+rVV10 single point with Bader charges (16 atoms, 96 k-points): 27 s on 4 vCPUs (Intel Xeon)."]}}